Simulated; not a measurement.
{"formula": "La2AuZn4Al3", "space_group": "P-4m2", "property": "Bader charges", "method": {"name": "r²SCAN, with Bader's analysis of the density", "program": "our DFT code", "known_error": "In our tests on over 100 crystals, our DFT code's and VASP's mean charges of an element differed by 0.01 e in the median, and by about 0.3 e at most, in perchlorates, where our DFT code's match a calculation with all the electrons."}, "notes": ["Sites are numbered by element in the order of the structure's list, and are given only where an element's atoms differ by 0.05 e or more.", "A Bader charge is not an oxidation state: in a salt it's usually smaller, and in an alloy it also counts how the atoms share the space.", "Our own script averages the atoms' charges, and gives any maximum of the density on a bond between two like atoms of a non-metal or metalloid to those atoms.", "Electrons between the atoms, as in an electride, count as an atom's unless the density has a maximum there.", "The values leave out spin–orbit coupling."], "values": {"mean_charges_e": {"La": 1.47, "Au": -1.19, "Zn": -0.9, "Al": 0.62}, "charges_of_unlike_sites_e": {"Zn1": -1.02, "Zn2": -1.01, "Zn3": -0.79, "Al1": 0.71, "Al2": 0.57}, "mean_basin_volumes_Å3": {"La": 23.0, "Au": 25.9, "Zn": 20.9, "Al": 15.0}}, "structure": {"cell": {"a": 4.342, "c": 10.658}, "sites": [["La", "2g", 0, 0.5, 0.2536], ["Au", "1a", 0, 0, 0], ["Zn", "1c", 0.5, 0.5, 0.5], ["Zn", "1d", 0, 0, 0.5], ["Zn", "2g", 0, 0.5, 0.8643], ["Al", "1b", 0.5, 0.5, 0], ["Al", "2g", 0, 0.5, 0.6292]], "relaxed_in": "r²SCAN", "starting_structure": "a calculated one from the Alexandria database"}, "ground_state": {"method": "r²SCAN", "program": "our DFT code", "energy_above_hull_meV_per_atom": 63, "magnetic_order": "none"}, "run_times": {"this_property": ["Our DFT code, r²SCAN single point with Bader charges (10 atoms, 432 k-points): 41 s on 4 vCPUs (AMD EPYC)."]}}